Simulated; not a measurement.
{"material": "amorphous SiO₂/largely crystalline HfO₂ with an oxide layer of 75% Ac and 25% Gd", "family": "dipole layers between amorphous silica and largely crystalline hafnia", "design": {"dopant": "Gd", "codopant": "Ac", "share": 75}, "added_cations_1e14_per_cm2": {"Ac": 5.44, "Gd": 1.81}, "method": "Learned potentials made this structure. NEP89 quenched the two films, and PET-MAD relaxed them, and then, with every mass set to 25 u, melted the middle of the stack at 5000 K, held it at 3200 K for 4.5 ps, cooled it to 1400 K in 9 ps and then to 100 K, and relaxed it. r²SCAN in VASP at 420 eV (PAW, Γ point, dipole correction) then relaxed it for up to 12 steps, towards 0.12 eV/Å. Atoms tagged 0 stayed where the potentials put them, and those tagged 2 moved as one body. A threshold shift is the vacuum step of a blank, which is the same stack with a layer of HfO₂, less this stack's. The learned potential is poor for open 4f shells, so it melted Y in place of Gd, and only the DFT relaxation tells the two apart. There Gd is trivalent, with its 4f electrons held in the core, so their levels are left out of the gap. Our DFT code has no PAW file of Eu, Gd or Yb with 4f in the core, so VASP calculated these cells. The undoped ones are our DFT code's.", "check_against_measurements": "This method missed its check: for six elements, differences between mean shifts were 0.32 V off, where 0.25 was allowed and predicting no change gives 0.44. That supports a large change's direction, and not its size. The other quantities are unchecked. No measured shift was compared for Ac. Measured with Gd alone, in other stacks: about −0.35 V from a cap of unknown dose, though +0.11 V without the gate's silicon overlayer (Caraveo-Frescas et al., Applied Physics Letters, 2012).", "limits": "There is no silicon channel, gate metal or fixed charge, and the layer was put at the interface by hand. The potentials have no explicit long-range electrostatics. PET-MAD's energies favour large dipoles more than r²SCAN's do, so it probably exaggerates differences between layers. The slab's free faces can set its gap. The melt's height is fixed by an assumed volume for each oxide, which the added thickness mostly repeats.", "note": "This is one small glass. Its step scatters from glass to glass by 0.6 to 1.2 V, depending on the layer, so only the mean of many is a prediction. A state's shares are of its weight inside VASP's PAW spheres, and another division would give other shares.", "zero_of_the_shifts": "The blank only adds HfO₂ to HfO₂, which should shift nothing, yet its vacuum step lies 0.26 ± 0.05 V from that of the stack with no layer, for an unknown cause. So the zero of these shifts is unsure by about that much, and those from the blank were mostly more negative than the measured ones.", "threshold_shift_of_all_cells_V": {"mean": -0.62, "standard_error": 0.065, "cells": 128, "mean_from_the_stack_with_no_layer": -0.355}, "r2SCAN": {"vacuum_step_hafnia_less_silica_eV": -1.061, "slab_gap_eV": 3.943, "highest_filled_state_shares": {"O": 0.92, "Si": 0.0, "Hf": 0.02, "Ac": 0.04, "Gd": 0.02}, "lowest_empty_state_shares": {"O": 0.16, "Si": 0.0, "Hf": 0.81, "Ac": 0.01, "Gd": 0.02}, "threshold_shift_V": -0.488, "largest_force_left_eV_per_angstrom": 0.078, "dopants": {"Ac": {"effective_coordination_number": 5.22, "oxygen_bond_angstrom": 2.516, "share_of_its_oxygens_on_Si": 0.46, "share_of_its_oxygens_on_Hf": 0.54}, "Gd": {"effective_coordination_number": 5.11, "oxygen_bond_angstrom": 2.26, "share_of_its_oxygens_on_Si": 0.18, "share_of_its_oxygens_on_Hf": 0.73}}, "Si_O_Si_bridges": 43, "oxygens_on_one_Si": 11, "O_O_bonds": 0}, "structure_from_the_learned_potentials": {"cell_angstrom": [10.5, 10.5, 30.0], "elements": "O O Si O O O O O O O Si O O O Si Si O O Si Si O O Si Si O O Si O Si Si O Si Si Si Si Si O Si Si O Si O Si O O O O O Si O O O O O O Si O O O O O O O Si O O Si O O O O O Hf O O Hf O O O O O Hf Hf Hf O Hf O O O O Hf O O O Hf O O Hf Hf O O O O O O O Hf O O O Hf Hf Hf O O O O O O O O Hf O O O Hf Hf Hf O Hf O Hf O O Hf O O O O Hf Hf Hf O O O O Ac O O O O O O Gd O O O O Ac Ac Ac Ac Ac Gd", "tags": "01011101001011010000100101111100011100000000010100001111011111011111100021121221221111222221221111221121121221112112212122112112122221121122122111111111111111111111", "positions_angstrom": [[8.918, 8.432, 8.517], [3.754, 0.204, 12.578], [9.775, 1.052, 7.284], [10.21, 2.89, 10.77], [9.785, 9.451, 10.857], [5.906, 0.913, 11.454], [4.837, 8.443, 8.115], [10.432, 7.943, 12.662], [6.283, 1.078, 8.731], [0.777, 1.049, 6.696], [0.449, 0.176, 15.071], [5.702, 6.305, 5.687], [0.842, 0.614, 11.386], [4.998, 6.53, 10.113], [7.134, 6.383, 6.559], [3.361, 9.489, 11.592], [3.78, 4.45, 5.432], [2.109, 9.531, 5.571], [1.842, 8.138, 6.413], [5.511, 2.351, 8.086], [10.056, 1.303, 15.855], [2.535, 3.349, 7.386], [4.111, 5.93, 6.083], [8.636, 3.244, 10.504], [6.579, 3.515, 7.863], [1.92, 8.966, 11.987], [0.408, 1.532, 10.15], [5.456, 5.951, 12.602], [0.384, 9.609, 12.086], [8.67, 8.622, 10.085], [4.159, 5.885, 7.707], [8.142, 3.76, 7.585], [2.794, 3.078, 8.955], [6.331, 9.707, 15.485], [1.952, 4.953, 11.231], [9.765, 6.635, 11.94], [8.94, 2.442, 6.984], [2.239, 0.499, 6.269], [9.228, 8.556, 6.927], [8.087, 7.658, 6.157], [5.133, 6.892, 8.55], [8.111, 5.044, 6.56], [3.501, 2.99, 6.121], [4.367, 2.756, 9.154], [4.866, 2.257, 6.611], [9.092, 5.945, 13.23], [2.849, 6.98, 5.764], [8.668, 7.148, 10.821], [3.508, 9.333, 8.445], [3.264, 0.193, 7.551], [6.653, 6.576, 8.101], [2.259, 8.384, 7.982], [7.301, 9.546, 10.202], [2.391, 3.699, 12.131], [4.938, 2.291, 13.429], [5.221, 0.785, 12.965], [0.204, 7.961, 6.469], [2.437, 4.48, 9.731], [7.642, 3.968, 11.532], [4.467, 8.349, 11.967], [2.969, 6.176, 11.697], [1.918, 3.099, 16.909], [8.663, 4.085, 9.096], [6.911, 0.615, 10.183], [3.513, 9.767, 9.997], [0.468, 5.649, 11.346], [4.466, 6.786, 11.64], [1.84, 1.921, 9.472], [6.093, 10.431, 14.026], [9.102, 10.183, 6.674], [2.8, 1.732, 5.339], [9.939, 0.973, 8.903], [10.378, 7.968, 24.235], [2.227, 6.203, 16.769], [8.498, 7.911, 20.759], [6.877, 2.72, 24.237], [1.617, 5.134, 20.937], [1.63, 4.013, 24.609], [3.377, 1.245, 22.847], [5.197, 10.416, 21.103], [10.376, 9.219, 22.651], [3.377, 2.719, 24.235], [6.452, 4.008, 17.217], [10.188, 9.147, 20.475], [8.695, 10.481, 20.978], [9.182, 8.656, 17.069], [8.628, 1.574, 24.661], [3.377, 6.496, 22.849], [6.878, 6.495, 22.849], [8.626, 9.263, 24.609], [8.628, 5.382, 23.136], [7.632, 7.73, 18.196], [10.378, 6.497, 22.845], [1.626, 1.572, 24.659], [5.401, 1.202, 18.304], [1.831, 2.652, 20.212], [3.721, 0.273, 18.916], [0.048, 3.646, 20.421], [3.378, 7.969, 24.236], [5.127, 1.573, 24.661], [5.869, 8.148, 15.391], [2.853, 8.107, 19.097], [10.377, 1.246, 22.849], [9.82, 10.141, 18.658], [3.418, 4.913, 18.842], [5.128, 6.823, 24.661], [8.685, 6.396, 19.387], [6.876, 9.218, 22.653], [10.376, 3.97, 22.655], [10.206, 2.327, 18.735], [6.814, 9.152, 20.585], [8.58, 1.235, 19.247], [6.879, 7.968, 24.236], [5.256, 8.091, 20.069], [5.24, 2.693, 19.913], [5.123, 4.013, 24.61], [8.624, 4.015, 24.611], [7.64, 4.254, 15.708], [6.878, 1.246, 22.849], [7.32, 2.279, 18.009], [8.63, 6.822, 24.661], [5.127, 0.132, 23.136], [6.896, 10.476, 19.049], [1.544, 10.02, 20.822], [3.377, 3.969, 22.651], [3.468, 3.846, 20.495], [6.809, 3.911, 20.597], [1.626, 0.133, 23.134], [5.164, 5.034, 21.069], [5.127, 5.383, 23.137], [5.127, 9.263, 24.609], [8.626, 0.134, 23.136], [6.877, 3.968, 22.653], [0.402, 9.316, 16.05], [3.519, 9.397, 20.46], [1.625, 9.263, 24.607], [8.536, 2.682, 20.631], [8.54, 5.208, 21.027], [3.378, 9.217, 22.652], [10.378, 2.719, 24.237], [3.342, 4.48, 16.71], [1.626, 5.383, 23.137], [1.626, 6.822, 24.661], [7.179, 4.975, 18.843], [3.613, 4.347, 14.81], [4.809, 2.818, 17.164], [9.943, 3.599, 16.463], [9.423, 6.917, 16.123], [1.945, 0.813, 15.15], [10.216, 5.007, 18.909], [10.34, 7.671, 19.002], [8.037, 1.717, 10.408], [7.902, 9.634, 15.927], [2.32, 2.842, 14.115], [0.002, 10.249, 13.575], [0.724, 4.342, 14.691], [5.286, 5.549, 16.707], [5.454, 10.379, 16.691], [5.312, 3.711, 11.629], [7.109, 6.226, 14.442], [1.588, 0.976, 17.9], [0.852, 6.694, 14.713], [4.997, 7.677, 17.708], [1.665, 6.318, 18.924]]}, "structure_after_r2SCAN": {"cell_angstrom": [10.5, 10.5, 30.0], "elements": "O O Si O O O O O O O Si O O O Si Si O O Si Si O O Si Si O O Si O Si Si O Si Si Si Si Si O Si Si O Si O Si O O O O O Si O O O O O O Si O O O O O O O Si O O Si O O O O O Hf O O Hf O O O O O Hf Hf Hf O Hf O O O O Hf O O O Hf O O Hf Hf O O O O O O O Hf O O O Hf Hf Hf O O O O O O O O Hf O O O Hf Hf Hf O Hf O Hf O O Hf O O O O Hf Hf Hf O O O O Ac O O O O O O Gd O O O O Ac Ac Ac Ac Ac Gd", "tags": "01011101001011010000100101111100011100000000010100001111011111011111100021121221221111222221221111221121121221112112212122112112122221121122122111111111111111111111", "positions_angstrom": [[8.918, 8.432, 8.517], [3.716, 0.21, 12.558], [9.775, 1.052, 7.284], [10.186, 2.884, 10.777], [9.757, 9.457, 10.802], [5.846, 0.932, 11.401], [4.837, 8.443, 8.115], [10.386, 7.935, 12.597], [6.283, 1.078, 8.731], [0.777, 1.049, 6.696], [0.393, 0.024, 14.978], [5.702, 6.305, 5.687], [0.844, 0.59, 11.354], [4.962, 6.555, 10.106], [7.134, 6.383, 6.559], [3.314, 9.488, 11.589], [3.78, 4.45, 5.432], [2.109, 9.531, 5.571], [1.842, 8.138, 6.413], [5.511, 2.351, 8.086], [10.053, 1.132, 15.834], [2.535, 3.349, 7.386], [4.111, 5.93, 6.083], [8.603, 3.231, 10.512], [6.579, 3.515, 7.863], [1.879, 8.95, 11.986], [0.398, 1.539, 10.148], [5.502, 6.003, 12.59], [0.333, 9.583, 12.04], [8.626, 8.62, 10.072], [4.159, 5.885, 7.707], [8.142, 3.76, 7.585], [2.794, 3.078, 8.955], [6.329, 9.571, 15.293], [1.952, 4.935, 11.174], [9.758, 6.618, 11.857], [8.94, 2.442, 6.984], [2.239, 0.499, 6.269], [9.228, 8.556, 6.927], [8.087, 7.658, 6.157], [5.133, 6.892, 8.55], [8.111, 5.044, 6.56], [3.501, 2.99, 6.121], [4.367, 2.756, 9.154], [4.866, 2.257, 6.611], [9.162, 5.872, 13.139], [2.849, 6.98, 5.764], [8.63, 7.138, 10.78], [3.508, 9.333, 8.445], [3.264, 0.193, 7.551], [6.653, 6.576, 8.101], [2.259, 8.384, 7.982], [7.266, 9.542, 10.201], [2.351, 3.623, 12.011], [4.946, 2.21, 13.491], [5.212, 0.744, 12.923], [0.204, 7.961, 6.469], [2.442, 4.512, 9.668], [7.585, 3.937, 11.518], [4.414, 8.35, 11.978], [2.999, 6.105, 11.729], [1.948, 3.001, 16.617], [8.663, 4.085, 9.096], [6.893, 0.62, 10.183], [3.479, 9.758, 9.993], [0.498, 5.686, 11.247], [4.474, 6.793, 11.648], [1.831, 1.934, 9.47], [6.151, 10.317, 13.846], [9.102, 10.183, 6.674], [2.8, 1.732, 5.339], [9.939, 0.973, 8.903], [10.401, 7.825, 23.967], [2.37, 6.133, 16.567], [8.538, 7.788, 20.566], [6.901, 2.577, 23.969], [1.638, 5.008, 20.71], [1.654, 3.87, 24.341], [3.401, 1.102, 22.579], [5.244, 10.289, 20.859], [10.399, 9.076, 22.383], [3.401, 2.575, 23.967], [6.457, 3.881, 16.998], [10.208, 9.029, 20.236], [8.726, 10.357, 20.738], [9.197, 8.488, 16.916], [8.651, 1.431, 24.393], [3.401, 6.352, 22.581], [6.902, 6.352, 22.581], [8.65, 9.12, 24.341], [8.651, 5.239, 22.868], [7.583, 7.706, 18.124], [10.402, 6.354, 22.577], [1.65, 1.429, 24.391], [5.433, 1.089, 18.084], [1.871, 2.561, 19.969], [3.774, 0.15, 18.684], [0.067, 3.522, 20.185], [3.401, 7.826, 23.968], [5.151, 1.429, 24.393], [5.699, 8.074, 15.212], [2.776, 8.045, 18.901], [10.4, 1.103, 22.58], [9.817, 10.011, 18.438], [3.458, 4.801, 18.607], [5.152, 6.679, 24.393], [8.678, 6.288, 19.169], [6.9, 9.075, 22.384], [10.4, 3.826, 22.387], [10.231, 2.21, 18.569], [6.834, 8.986, 20.285], [8.599, 1.117, 19.03], [6.902, 7.824, 23.968], [5.212, 7.995, 19.849], [5.247, 2.595, 19.689], [5.147, 3.87, 24.342], [8.648, 3.872, 24.343], [7.62, 4.106, 15.499], [6.901, 1.102, 22.581], [7.337, 2.199, 17.846], [8.653, 6.679, 24.393], [5.151, -0.011, 22.868], [6.917, 10.396, 18.846], [1.556, 9.93, 20.613], [3.401, 3.826, 22.383], [3.509, 3.733, 20.244], [6.838, 3.786, 20.333], [1.65, -0.01, 22.866], [5.198, 4.908, 20.826], [5.151, 5.24, 22.869], [5.15, 9.12, 24.341], [8.65, -0.009, 22.868], [6.901, 3.824, 22.385], [0.352, 9.097, 15.85], [3.544, 9.311, 20.224], [1.649, 9.12, 24.339], [8.535, 2.563, 20.409], [8.551, 5.091, 20.788], [3.401, 9.074, 22.384], [10.401, 2.576, 23.969], [3.404, 4.351, 16.468], [1.65, 5.24, 22.869], [1.65, 6.679, 24.393], [7.2, 4.88, 18.604], [3.508, 4.306, 14.556], [4.816, 2.707, 16.949], [9.9, 3.515, 16.304], [9.424, 6.692, 16.104], [1.917, 0.586, 15.061], [10.211, 4.878, 18.7], [10.316, 7.553, 18.778], [8.045, 1.687, 10.405], [7.904, 9.322, 15.666], [2.2, 2.686, 14.007], [-0.128, 10.261, 13.478], [0.642, 4.21, 14.488], [5.314, 5.413, 16.471], [5.538, 10.353, 16.479], [5.216, 3.725, 11.739], [7.209, 6.233, 14.399], [1.605, 0.862, 17.698], [0.948, 6.551, 14.529], [4.842, 7.535, 17.472], [1.662, 6.195, 18.688]]}, "run_times": ["melt and quench of 2 cells with the learned potential PET-MAD, 64 runs (164 atoms): 2,941 to 5,178 s each on 4 vCPUs (AMD EPYC, Intel Xeon).", "r²SCAN relaxation in VASP, 128 runs (164 atoms): 1,108 to 4,688 s each on 16 vCPUs (AMD EPYC, Intel Xeon).", "HSE06 single point in VASP, 4 runs (164 atoms): 1,620 to 2,258 s each on 16 vCPUs (AMD EPYC, Intel Xeon)."]}